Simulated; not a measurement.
{"formula": "Y5Rh4Ga", "space_group": "P4/mmm", "property": "Bader charges", "method": {"name": "r²SCAN, with Bader's analysis of the density", "program": "our DFT code", "known_error": "In our tests on over 100 crystals, our DFT code's and VASP's mean charges of an element differed by 0.01 e in the median, and by about 0.3 e at most, in perchlorates, where our DFT code's match a calculation with all the electrons."}, "notes": ["Sites are numbered by element in the order of the structure's list, and are given only where an element's atoms differ by 0.05 e or more.", "A Bader charge is not an oxidation state: in a salt it's usually smaller, and in an alloy it also counts how the atoms share the space.", "Our own script averages the atoms' charges, and gives any maximum of the density on a bond between two like atoms of a non-metal or metalloid to those atoms.", "Electrons between the atoms, as in an electride, count as an atom's unless the density has a maximum there."], "structure": {"cell": {"a": 3.449, "c": 17.249}, "sites": [["Y", "1a", 0, 0, 0], ["Y", "2g", 0, 0, 0.196], ["Y", "2g", 0, 0, 0.3913], ["Rh", "2h", 0.5, 0.5, 0.0982], ["Rh", "2h", 0.5, 0.5, 0.2954], ["Ga", "1d", 0.5, 0.5, 0.5]], "relaxed_in": "r²SCAN", "starting_structure": "a calculated one from the Alexandria database"}, "values": {"mean_charges_e": {"Y": 1.6, "Rh": -1.67, "Ga": -1.3}, "charges_of_unlike_sites_e": {"Y1": 1.62, "Y2": 1.62, "Y3": 1.56, "Rh1": -1.63, "Rh2": -1.71}, "mean_basin_volumes_Å3": {"Y": 15.0, "Rh": 25.9, "Ga": 26.6}}, "ground_state": {"method": "r²SCAN", "program": "our DFT code", "energy_above_hull_meV_per_atom": 25, "magnetic_order": "none"}, "run_times": {"this_property": ["Our DFT code, r²SCAN single point with Bader charges (10 atoms, 392 k-points): 31 s on 4 vCPUs (AMD EPYC)."]}}